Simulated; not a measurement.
{"step": "Al(Me-amd)I* → AlI* + Me-amd*", "abbreviations": {"Me-amd": "N,N'-dimethylacetamidinate, C4H9N2"}, "face": "NiAl(110)", "about": "Part of a network of reactions for the thermal atomic layer deposition of NiAl on itself. The slab was cut from the crystal at rev-vdW-DF2's lattice (a = 2.881 Å), and is 6.2 Å thick, with its lowest 50% of atoms held and Al and Ni outermost. In rev-vdW-DF2 it had the lowest surface energy of 8 endings of 5 low-index faces that aren't polar, each in its smallest cell, at chemical potentials midway between those of the film's equilibria with its two neighbouring solids. In rev-vdW-DF2's tests of this slab with Cl, CO and an adatom, a finer k-mesh than the energies' moved an energy of adsorption by up to 0.02 eV (1.2%), a wider cell (where the site was the same) by 0.01 eV (1.1%), and more held layers by 0.04 eV (2.9%), where the percentages are of those energies' mean size.", "method": "Plane-wave PAW DFT in our DFT code. rev-vdW-DF2 made the structures and vibrations, from starts that learned potentials proposed, and r²SCAN+rVV10, optB88-vdW and RPBE are single points on those structures. optB88-vdW is close kin to rev-vdW-DF2, so their agreement shows little, and RPBE has no dispersion, so it binds large fragments too weakly. A star marks what is adsorbed. Each fragment is alone in its cell on a clean face, where a film that grows is crowded and rough. Energies are electronic, with no zero-point energy unless they say so. The slab is Al32Ni32, with its lowest 32 atoms held, in a cell of 0.94 nm² by 25 Å, with a dipole correction. Its k-mesh is 2×2 shifted for structures and 3×3 for energies, which are extrapolated from a Gaussian smearing of 0.2 eV. Each energy had a search for lower electronic states. rev-vdW-DF2's also tested for a magnet, and the other methods have spin only where it found one. Wavenumbers are with the slab held still, so by the reduced mass the stretch of a bond to one of its atoms is too low, by up to about half where that atom is much the lighter. Reactants and products are each at their lowest found, and apart, from runs that aren't among those timed here. Atoms count as bonded within 1.22 times the sum of their covalent radii plus 0.1 Å, and hollows of different stacking aren't told apart.", "search": "The learned potential PET-MAD began 32 scans, and refined the lowest, which it also tried at 24 other places. Another learned potential climbed from 32 copies of the lowest tops. DFT tried 1 of the lowest paths, and a lower one may exist. Moves between sites and conformers are taken to be faster than the step. One calculator jumped between all these structures, which is the likely cause of any warning on its trajectory's energy.", "known_errors": ["Against 15 barriers of small molecules on Ru, Rh, Ir and NiAl, derived from measurements (three are those of functionals that match molecular beams, one of them RPBE), the mean absolute error was 0.41 eV (46% of the mean size) in rev-vdW-DF2, 0.50 (55%) in r²SCAN+rVV10, 0.35 (39%) in optB88-vdW and 0.16 (18%) in RPBE. On average rev-vdW-DF2 put the 7 from the gas 0.56 eV (77%) too low, the 5 splittings on the surface 0.29 eV (31%) too low and the 3 recombinations 0.28 eV (22%) too high. In rev-vdW-DF2, 29 differences between them of over 0.2 eV (0.87 on average) were 58% off, and 86% had the right sign. So rev-vdW-DF2 missed our pass mark (0.2 eV and 25%, with differences under 50% off and 85% right in sign). RPBE met it. Trends between faces are barely tested. No measured case had a halogen, a precursor or a large ligand, or was on Mo or a silicide.", "In all 26 whole reactions that were checked against tabulated enthalpies (of metal halides, carbonyls and RuO₄), all four methods put the way from the gaseous precursor to the film too far uphill, by a mean 1.6 to 1.9 eV a molecule (47% to 57% of the mean size). Their spread doesn't show this error, and how it's shared among the steps is unknown.", "A random 162 steps were searched again on PET-MAD alone, about three times as hard and from another seed. In rev-vdW-DF2 its top was over 0.1 eV lower (about 14% of a typical barrier) in 24, and that much higher in 11. Only 10 of the lower ones were converged saddles that lead to the products, and those were at most 0.5 eV lower.", "As a test of the program alone, VASP made r²SCAN+rVV10 single points on the same structures for 1099 steps of smaller fragments without spin. Its barriers differed from our DFT code's by a mean 0.004 eV (0.6% of their mean size), and by at most 0.03."], "outcome": "On the lowest proposed path DFT couldn't converge this step's saddle, so the barrier is only an estimate, which may be too high or too low. The top is no stationary point: DFT relaxed it with its reacting coordinates held where PET-MAD's path was highest, and with springs on any other bond within the adsorbate that was about to part. ", "reaction_energy_eV": {"rev-vdW-DF2": 0.57, "r²SCAN+rVV10": 0.57, "optB88-vdW": 0.57, "RPBE": 0.43, "range": "0.14 eV, 26% of their mean size (0.00 eV without RPBE)", "signs": "agree"}, "in_rev-vdW-DF2": {"apart": {"Al(Me-amd)I*": "Al to 2 Al and 2 Ni; N to 1 Al", "AlI*": "Al to 2 Al and 2 Ni", "Me-amd*": "N to 1 Al (×2)"}, "at_the_top": {"bonds_to_the_slab_Å": {"Al1–Ni(s)": [2.33, 2.35], "Al1–Al(s)": [2.74, 2.79], "N6–Al(s)": [2.02], "N12–Al(s)": [1.95]}, "own_bonds_Å": {"C2–N6": 1.47, "N6–C7": 1.35, "C7–C8": 1.5, "C7–N12": 1.33, "N12–C13": 1.47, "Al1–I17": 2.52}, "bader_charge_e": -0.27, "bader_charges_e": {"Al1": 1.36, "C2": 0.3, "N6": -1.34, "C7": 1.0, "C8": 0.01, "N12": -1.36, "C13": 0.31, "I17": -0.72}, "work_function_eV": {"clean": 4.89, "with_it": 4.03}, "d_band_centre_of_the_bonded_atoms_when_clean_eV": -1.53, "largest_move_of_a_slab_atom_Å": 0.22, "wavenumbers_cm-1": "20 23 55 65 86 97 107 136 155 159 191 206 219 245 263 301 366 417 422 521 550 615 816 952 997 1024 1073 1086 1098 1134 1138 1337 1362 1373 1401 1404 1418 1431 1435 1450 1453 1500 2860 2905 2936 2941 2959 2977 2988 3018 3089", "structure_Å": "Al1 0.00 0.00 1.75; C2 3.32 -1.70 2.70; H3 3.13 -1.02 3.54; H4 3.90 -2.57 3.05; H5 3.97 -1.17 1.97; N6 2.08 -2.10 2.02; C7 1.27 -2.94 2.71; C8 1.65 -3.33 4.11; H9 0.86 -3.90 4.61; H10 1.91 -2.46 4.73; H11 2.54 -3.98 4.06; N12 0.19 -3.44 2.13; C13 -0.85 -4.08 2.94; H14 -0.58 -5.10 3.25; H15 -1.08 -3.47 3.83; H16 -1.77 -4.14 2.34; I17 -0.24 0.13 4.26; Al(s) -1.67 1.18 -0.07; Al(s) 1.85 -1.36 0.16; Ni(s) 0.93 1.06 -0.11; Ni(s) -0.75 -1.15 -0.16; Al(s) 0.02 -3.57 0.19"}}, "notes": ["In rev-vdW-DF2, r²SCAN+rVV10, optB88-vdW the top lies below the reactants or the products, so the barrier is only the rise to the higher of those."], "run_times": ["a search for a fragment's poses with the learned potential PET-MAD (81 atoms): 540 s on 16 vCPUs (AMD EPYC).", "a search for a step's saddles with the learned potential PET-MAD (81 atoms): 1,349 s on 16 vCPUs (AMD EPYC).", "rev-vdW-DF2 search for a saddle and its ends in our DFT code, with the learned potential PET-MAD choosing the steps (81 atoms): 2,369 s on 16 vCPUs (AMD EPYC).", "rev-vdW-DF2 relaxation of a slab in our DFT code (64 atoms): 23 s on 16 vCPUs (AMD EPYC).", "rev-vdW-DF2 single point on a slab in our DFT code, with a search for lower electronic states, 3 runs (64 to 81 atoms): 12 to 286 s each on 16 vCPUs (AMD EPYC).", "r²SCAN+rVV10 single point on a slab in our DFT code, with a search for lower electronic states, 2 runs (64 to 81 atoms): 68 to 172 s each on 16 vCPUs (AMD EPYC).", "optB88-vdW single point on a slab in our DFT code, with a search for lower electronic states, 2 runs (64 to 81 atoms): 25 to 49 s each on 16 vCPUs (AMD EPYC).", "RPBE single point on a slab in our DFT code, with a search for lower electronic states, 2 runs (64 to 81 atoms): 17 to 46 s each on 16 vCPUs (AMD EPYC).", "searches for saddles and their ends with a learned potential, and not DFT (81 atoms): 22 s on one shared H100.", "rev-vdW-DF2 force constants of an adsorbate by finite differences in our DFT code, 3 runs (81 atoms): 396 to 670 s each on 16 vCPUs (AMD EPYC)."]}